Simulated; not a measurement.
{"formula": "DyAuAl", "space_group": "Pnma", "property": "surface energy and work function", "of": {"face": "(1 0 0)", "termination": "Dy, with Al at 1.18 Å beneath it as cut"}, "method": {"name": "r²SCAN on a slab", "program": "our DFT code", "known_error": "In our r²SCAN tests, work functions were 0.2 eV too low on average and up to 0.7 (37 faces of 16 crystals), and five elements' mean surface energies within 21% of measurement; compounds' are untested."}, "notes": ["The surface stress is rough: in our test on one face of a metal, it went from 0.8 to 1.9 N/m with the mesh and the thickness.", "The cut parts a slightly buckled plane of atoms, and a face that ends in the whole plane can have very different values.", "The cut breaks 17.5 Dy–Al (3.10 to 3.22 Å), 17.5 Dy–Au (3.17 to 3.46 Å), 11.6 Dy–Dy (3.68 to 3.78 Å) and 5.8 Au–Al (2.78 Å) bonds per nm², for the two new faces together.", "The slab is bare and stoichiometric. A learned potential (PET-OMat) chose its cut and starting positions, from which r²SCAN relaxed it. A reconstruction may have been missed, and no other thickness was tried.", "The values leave out spin–orbit coupling.", "The remaining notes are on the crystal's structure and ground state.", "Dy is calculated as trivalent, with its 4f electrons held in the core, so their moment and levels are left out. Its PAW file is pslibrary's, regenerated with an added f projector that was set by agreement with VASP.", "The ground state's values with spin–orbit coupling are our DFT code's without it, plus the changes that VASP finds in r²SCAN, since our DFT code can't add it with our PAW files that hold 4f electrons in the core."], "values": {"surface_energy_J_per_m2": 1.45, "work_function_eV": 2.63, "tensile_surface_stress_averaged_over_directions_N_per_m": 0.3, "outer_atoms_move_out_from_slab_middle_A": {"Dy": -0.31}}, "structure": {"cell": {"a": 7.187, "b": 4.437, "c": 7.739}, "sites": [["Dy", "4c", 0.0083, 0.25, 0.1977], ["Au", "4c", 0.2871, 0.25, 0.9057], ["Al", "4c", 0.1729, 0.25, 0.5785]], "relaxed_in": "r²SCAN", "starting_structure": "a calculated one from the Materials Project", "slab": {"atoms": 24, "thickness_A": 14.4, "surface_cell": {"a": 4.44, "b": 7.74, "gamma": 90.0}}}, "ground_state": {"method": "r²SCAN", "program": "our DFT code", "energy_above_hull_meV_per_atom": 0, "magnetic_order_without_4f_moments": "none"}, "run_times": {"this_property": ["The learned potential PET-OMat, first guess at the structure, which DFT may not use (12 atoms): 8 s on 4 vCPUs (AMD EPYC).", "The learned potential PET-OMat, screening and relaxations of candidate slabs, 3 runs (at most 112 atoms): from 36 s (1 face) to 2.8 min (14 faces) on 16 vCPUs, summing to 4.2 min.", "Our DFT code, r²SCAN relaxation in a fixed cell, 3 runs (24 atoms, cell with vacuum, 5 steps): from 24 s (36 k-points) to 52 s (54 k-points) on 16 vCPUs, summing to 2.0 min.", "Our DFT code, r²SCAN single point, 6 runs: from 20 s (12 atoms, 910 k-points) to 91 s (24 atoms, 104 k-points, cell with vacuum) on 16 vCPUs (Intel Xeon), summing to 5.1 min.", "Together these used 3.0 vCPU-hours.", "These runs were for 3 cuts of its faces together."]}}